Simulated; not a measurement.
{"material": "amorphous Ge₂₈As₂₆Sb₁₅Se₃₁", "family": "selector and phase-change alloys", "design": {"base": "Ge", "second": "As", "second_percent": 26, "third": "Se", "third_percent": 31, "fourth": "Sb", "fourth_percent": 15}, "nominal_atomic_percent": {"As": 26.0, "Ge": 28.0, "Sb": 15.0, "Se": 31.0}, "method": "One cell of this glass, which learned potentials quenched from the melt and DFT then relaxed. One cell's values scatter about the glass's. The melts were cooled under a load, which was chosen to bring six trial glasses near their measured densities. So fast a quench leaves more disorder than a real glass has, and the composition may really crystallise or unmix. VASP then calculated the cells in r²SCAN+rVV10 at one k-point, without spin. A cell counts as relaxed if no force is over 0.15 eV/Å. A learned potential proposes how the ions follow a strain or a field, and directions in which it slides are pinned. That can leave one cell's modulus a fifth too high. The moduli are Voigt's averages, an upper bound. Neighbours are counted within 0.4 Å of the sum of their covalent radii but not across four-membered rings, and their means are over the atoms. The mean bond length averages each kind of bond's median. The formation energy is from the elements' crystals and molecules, whose runs had their own cutoff and k-meshes, with no correction. The electrons' responses are plain r²SCAN's. The spectrum is of independent electrons on a finer mesh, with the empty bands raised by HSE06's shift. Tauc's line is fitted where α is 100,000 to 400,000 per cm. The index is at 1550 nm, from that spectrum alone. The index leaves out the defects' absorption, below the Tauc gap or under 0.25 eV in r²SCAN. A nearly gapless cell's index can be a fifth from the others'.", "check_against_measurements": {"summary": "Against measurements on chalcogenide films and glasses, this method's mean error, and its root-mean-square error in a change, were: density 3% low and 4% (32 cases, and 1 with no value); Young's modulus 14% low and 20% (32 cases); index 7% high and 11% (18 cases); dielectric constant κ 4% high and 24% (8 cases, and 2 with no value); Tauc gap 22% low and 29% (27 cases). Over amorphous materials of all sorts, they were 1% high and 2% for 50 bond lengths, and 1% high and 13% for 53 coordination numbers. Between like materials the Tauc gap did no better than predicting no change. There were too few cases to judge dielectric constant κ. No formation energy or thermal conductivity was compared.", "properties": {"density": {"bar": "met", "least_change_taken_as_resolved": "10%"}, "Young's modulus": {"bar": "missed, with an error in a change of 20%, against a bar of 13% and 44% for predicting no change", "least_change_taken_as_resolved": "22%"}, "refractive index": {"bar": "missed, with an error in a change of 11%, against a bar of 3.5% and 22% for predicting no change", "least_change_taken_as_resolved": "13%"}, "mean bond length": {"bar": "missed, with an error in a change of 2.7% among films, against a bar of 2% and 22% for predicting no change", "least_change_taken_as_resolved": "4%"}, "mean coordination number": {"bar": "missed, with an error in a change of 13% (15% among films), against a bar of 10% and 69% for predicting no change", "least_change_taken_as_resolved": "17%"}}, "failed": {"Tauc gap, between like materials": "an error in a change of 29%, against a bar of 9% and 24% for predicting no change"}}, "atoms_in_the_cell": {"As": 27, "Ge": 29, "Sb": 15, "Se": 32}, "density_g_per_cm3": 4.936, "youngs_modulus_gpa": 25.892, "mean_coordination": 3.107, "mean_bond_length_angstrom": 2.533, "formation_energy_ev_per_atom": -0.013, "refractive_index": 4.43, "tauc_gap_ev": 0.433, "bulk_modulus_gpa": 22.937, "shear_modulus_gpa": 9.868, "hse06_gap_between_levels_at_gamma_ev": 0.317, "failures": ["It gave no response to a field. Its gap in r²SCAN is under 0.25 eV, which is too narrow for a finite field."], "structure_from_the_learned_potential": {"cubic_cell_side_angstrom": 14.108, "positions_angstrom": {"As": [[9.001, 13.204, 11.171], [9.799, 8.392, 5.956], [11.245, 0.363, 4.635], [13.037, 10.963, 6.352], [13.37, 13.466, 0.997], [3.544, 0.651, 11.352], [0.963, 0.61, 2.479], [3.28, 12.764, 9.826], [10.797, 3.856, 6.159], [2.329, 11.357, 12.638], [6.175, 5.551, 1.887], [14.011, 0.774, 13.189], [2.378, 3.994, 9.305], [3.923, 4.593, 11.163], [12.948, 6.144, 9.917], [6.434, 6.548, 5.367], [11.924, 7.239, 7.968], [9.777, 2.361, 4.424], [8.653, 8.256, 3.643], [11.259, 10.931, 9.822], [0.933, 9.569, 9.333], [10.67, 0.466, 10.088], [7.291, 4.686, 3.95], [0.747, 13.04, 4.265], [12.243, 2.311, 7.495], [6.318, 1.99, 9.52], [5.386, 13.693, 12.641]], "Ge": [[2.03, 13.747, 12.982], [3.129, 6.914, 11.489], [11.798, 7.548, 4.783], [12.56, 6.815, 1.37], [4.866, 6.851, 3.497], [10.184, 0.141, 7.69], [4.618, 9.263, 3.153], [9.861, 12.405, 4.25], [10.555, 10.777, 6.02], [4.966, 5.786, 7.221], [12.737, 9.562, 8.376], [0.831, 0.054, 6.498], [7.199, 7.106, 11.024], [9.517, 13.869, 13.546], [9.884, 9.216, 10.88], [2.982, 0.238, 1.1], [3.009, 0.055, 7.76], [10.436, 9.542, 2.492], [8.137, 1.675, 7.847], [0.255, 10.771, 11.463], [1.984, 5.943, 1.38], [6.828, 9.884, 4.185], [3.102, 12.377, 4.251], [12.68, 3.642, 9.588], [0.816, 7.528, 10.707], [4.013, 2.251, 8.419], [6.671, 12.163, 6.844], [5.94, 1.638, 13.905], [6.728, 13.919, 10.6]], "Sb": [[8.813, 3.42, 0.554], [4.093, 10.046, 0.639], [6.092, 5.061, 9.628], [11.665, 1.177, 2.063], [7.569, 1.177, 5.342], [13.892, 3.017, 2.872], [6.806, 8.559, 13.32], [10.197, 3.006, 10.744], [3.531, 9.359, 8.126], [11.292, 7.17, 11.929], [8.261, 6.894, 1.023], [5.493, 2.748, 4.147], [9.29, 11.715, 8.152], [12.905, 13.216, 11.228], [0.814, 3.73, 0.243]], "Se": [[7.372, 12.28, 4.203], [8.722, 10.209, 12.749], [12.536, 9.508, 3.626], [10.101, 11.798, 1.956], [2.886, 10.038, 4.62], [1.629, 10.769, 0.78], [0.244, 2.38, 6.336], [4.098, 3.608, 6.35], [13.343, 12.927, 7.803], [11.497, 12.346, 13.215], [4.494, 13.488, 5.978], [8.199, 8.499, 9.371], [3.598, 7.281, 13.949], [2.971, 5.418, 3.544], [9.098, 3.943, 7.855], [7.033, 3.415, 12.759], [0.508, 7.619, 2.183], [11.355, 5.803, 3.172], [2.896, 7.048, 7.184], [4.496, 12.889, 2.309], [11.182, 8.573, 0.436], [0.647, 2.729, 10.506], [7.462, 1.439, 1.671], [10.698, 2.056, 13.221], [6.343, 9.712, 6.551], [13.532, 6.797, 6.229], [12.767, 5.14, 13.792], [3.918, 2.414, 0.835], [9.116, 5.71, 11.804], [4.385, 8.765, 10.555], [5.583, 11.986, 9.567], [13.945, 8.62, 12.581]]}}, "structure_relaxed_by_dft": {"cubic_cell_side_angstrom": 14.184, "positions_angstrom": {"As": [[9.064, 13.316, 11.172], [9.981, 8.471, 6.034], [11.307, 0.286, 4.452], [13.163, 10.931, 6.436], [13.383, 13.465, 1.059], [3.615, 0.761, 11.564], [0.926, 0.505, 2.59], [3.348, 12.92, 10.053], [10.847, 3.802, 6.229], [2.48, 11.409, 12.766], [5.638, 5.488, 1.811], [14.14, 0.634, 13.295], [2.332, 4.119, 9.336], [3.868, 4.844, 11.14], [13.211, 6.233, 9.939], [6.402, 6.327, 5.299], [12.069, 7.36, 8.102], [9.839, 2.302, 4.449], [8.759, 8.181, 3.858], [11.315, 11.077, 9.905], [0.983, 9.843, 9.389], [10.799, 0.387, 10.064], [7.13, 4.579, 3.668], [0.831, 13.038, 4.365], [12.272, 2.265, 7.623], [6.338, 2.178, 9.587], [5.544, 14.012, 12.828]], "Ge": [[2.148, 13.8, 13.192], [3.351, 7.307, 11.32], [11.96, 7.621, 4.83], [12.586, 6.665, 1.479], [4.584, 6.658, 3.674], [10.177, 0.186, 7.683], [4.672, 9.081, 3.144], [9.879, 12.39, 4.203], [10.714, 10.856, 6.03], [4.927, 5.635, 7.156], [12.842, 9.678, 8.561], [0.848, 0.013, 6.582], [7.319, 7.099, 10.997], [9.554, 14.061, 13.544], [10.107, 9.272, 11.039], [2.999, 0.233, 1.254], [3.025, 0.06, 7.902], [10.448, 9.45, 2.506], [8.133, 1.768, 7.888], [0.353, 10.832, 11.615], [2.165, 5.788, 1.497], [6.832, 9.736, 4.35], [3.187, 12.354, 4.292], [12.803, 3.651, 9.673], [0.987, 7.744, 10.655], [3.966, 2.313, 8.527], [6.765, 12.224, 6.925], [5.972, 1.896, 14.144], [6.823, 0.028, 10.729]], "Sb": [[8.831, 4.753, 0.023], [4.213, 10.083, 0.595], [6.059, 5.101, 9.585], [11.704, 1.232, 1.949], [7.662, 1.071, 5.384], [13.924, 2.906, 2.968], [6.681, 8.731, 13.056], [10.345, 2.876, 10.768], [3.746, 9.502, 7.733], [11.734, 7.302, 12.015], [7.563, 7.174, 1.095], [5.643, 2.381, 3.814], [9.375, 11.738, 8.15], [13.05, 13.184, 11.365], [0.694, 3.681, 0.375]], "Se": [[7.357, 12.155, 4.313], [8.823, 10.21, 12.834], [12.62, 9.504, 3.512], [10.012, 11.691, 1.904], [2.904, 9.983, 4.498], [1.748, 10.867, 0.857], [0.161, 2.31, 6.38], [4.135, 3.457, 6.404], [13.359, 12.968, 7.793], [11.545, 12.445, 13.353], [4.473, 13.365, 6.157], [8.581, 8.382, 9.433], [3.628, 7.631, 13.778], [2.616, 5.342, 3.919], [8.994, 4.07, 7.702], [6.798, 3.755, 12.888], [0.517, 7.524, 1.955], [11.468, 5.755, 3.402], [2.986, 7.121, 7.081], [4.59, 13.105, 2.487], [10.951, 8.187, 0.501], [0.711, 2.705, 10.549], [7.333, 1.544, 1.869], [10.677, 2.1, 13.213], [6.368, 9.67, 6.805], [13.696, 7.012, 6.342], [12.596, 4.87, 14.106], [3.796, 2.478, 0.871], [9.302, 5.769, 11.831], [4.688, 8.948, 10.116], [5.663, 12.269, 9.751], [14.17, 8.654, 12.719]]}}, "run_times": ["melt and quench on a learned NEP in LAMMPS, and an anneal on PET-MAD-S 1.6, 6 runs (97 to 103 atoms): 1,137 to 1,611 s each on 4 vCPUs (AMD EPYC).", "r²SCAN+rVV10 relaxation in VASP, 6 runs (97 to 103 atoms): 312 to 1,684 s each on 16 vCPUs (AMD EPYC, Intel Xeon).", "r²SCAN response to a field in VASP, 3 runs (97 to 103 atoms): 1,401 to 3,366 s each on 16 vCPUs (AMD EPYC, Intel Xeon).", "r²SCAN+rVV10 force constants in VASP, 3 runs (97 to 103 atoms): 453 to 693 s each on 16 vCPUs (AMD EPYC, Intel Xeon).", "r²SCAN+rVV10 elastic constants in VASP, 6 runs (97 to 103 atoms): 756 to 1,283 s each on 16 vCPUs (AMD EPYC, Intel Xeon).", "HSE06 levels in VASP, 4 runs (97 to 103 atoms): 161 to 277 s each on 16 vCPUs (AMD EPYC, Intel Xeon).", "r²SCAN optical spectrum in VASP, 4 runs (97 to 103 atoms): 363 to 713 s each on 16 vCPUs (AMD EPYC, Intel Xeon).", "r²SCAN response to a field in VASP, with no result: 85 s on 16 vCPUs (AMD EPYC)."]}